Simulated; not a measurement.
{"formula": "Ba5Cr5O14", "space_group": "C2/m", "property": "electronic permittivity and Born charges", "method": {"name": "HSE06 perturbation theory, with the ions held, on the structure from r²SCAN+U (U = 1 eV on Cr), in its magnetic order", "program": "dft", "known_error": "In our tests of HSE06 on 15 magnetic insulators, beside four in which it gave no value or didn't finish, the electronic permittivity was typically 6% from the measured one, and no crystal's mean error was much over 10%, except in two compounds of Eu, whose values were 20 and 51% too high."}, "notes": ["The indices and the reflectance, at normal incidence, hold well below the gap and above the vibrations, and the polarisability is by Clausius and Mossotti's relation. A single permittivity is a mean over directions, and the single index and the reflectance follow from the mean electronic permittivity. The principal indices are listed lowest first, and the birefringence is their spread.", "Tensors have x along a and y in the plane of a and b, and a Born tensor is that of the atom at its site's listed position, with a row for each direction of the field. An element's sites are numbered in the structure's order.", "The remaining notes are on the crystal's structure and ground state.", "In our tests on oxides, the gap in r²SCAN with a U missed measured ones by 0.5 eV on average, and was about as often too wide as too narrow.", "r²SCAN+U can choose the wrong magnetic order, or give one to a crystal that really has none.", "With a U, an order of the d orbitals can distort a crystal far more than it really does."], "caution": "Some of these results are doubtful; see the notes after them.", "values": {"electronic_permittivity": 4.33, "refractive_index": 2.08, "principal_refractive_indices": [2.028, 2.038, 2.174], "birefringence": 0.146, "reflectance_below_the_gap": 0.123, "electronic_polarisability_Å3_per_formula_unit": 42.8, "electronic_permittivity_tensor": [[4.11, 0, 0.04], [0, 4.15, 0], [0.04, 0, 4.72]], "born_charges_e": [{"site": "Ba1", "mean": 2.84, "tensor": [[2.67, 0, 0.05], [0, 2.67, 0], [0.02, 0, 3.2]]}, {"site": "Ba2", "mean": 2.79, "tensor": [[2.98, 0, -0.03], [0, 3.04, 0], [0.02, 0, 2.35]]}, {"site": "Ba3", "mean": 3.06, "tensor": [[2.92, 0, 0], [0, 2.94, 0], [0, 0, 3.31]]}, {"site": "Cr1", "mean": 4.06, "tensor": [[2.93, 0, 0.34], [0, 3.69, 0], [0.6, 0, 5.56]]}, {"site": "Cr2", "mean": 3.33, "tensor": [[3.07, 0, 0.03], [0, 2.95, 0], [-0.11, 0, 3.98]]}, {"site": "Cr3", "mean": 4.03, "tensor": [[3.62, 0, 0.04], [0, 3.63, 0], [0, 0, 4.85]]}, {"site": "O1", "mean": -2.26, "tensor": [[-2.68, 0, 0.22], [0, -1.61, 0], [0.23, 0, -2.48]]}, {"site": "O2", "mean": -2.48, "tensor": [[-3.61, 0, -1.09], [0, -1.6, 0], [-1.13, 0, -2.23]]}, {"site": "O3", "mean": -2.29, "tensor": [[-1.21, 0, -0.03], [0, -1.22, 0], [0.01, 0, -4.44]]}, {"site": "O4", "mean": -2.35, "tensor": [[-1.85, -0.47, -0.18], [-0.45, -2.56, -0.38], [-0.24, -0.34, -2.64]]}, {"site": "O5", "mean": -2.47, "tensor": [[-2.09, -0.87, 0.51], [-0.88, -3.1, 0.91], [0.57, 0.97, -2.21]]}]}, "structure": {"cell": {"a": 9.958, "b": 5.726, "c": 11.945, "beta": 90.3}, "sites": [["Ba", "2a", 0, 0, 0], ["Ba", "4i", 0.332, 0, 0.5781], ["Ba", "4i", 0.3346, 0, 0.2304], ["Cr", "2c", 0, 0, 0.5], ["Cr", "4i", 0.0038, 0, 0.2899], ["Cr", "4i", 0.332, 0, 0.8665], ["O", "4i", 0.1529, 0, 0.3972], ["O", "4i", 0.1658, 0, 0.8064], ["O", "4i", 0.3324, 0, 0.008], ["O", "8j", 0.0723, 0.2241, 0.6004], ["O", "8j", 0.0842, 0.2498, 0.1918]], "relaxed_in": "r²SCAN+U (U = 1 eV on Cr)", "starting_structure": "a calculated one from the Materials Project"}, "ground_state": {"method": "r²SCAN+U", "program": "dft", "energy_above_hull_meV_per_atom": 0, "magnetic_order": "ferrimagnetic"}, "notes_on_the_results": {"notes": ["Where the gap without exact exchange is narrow or closed, as it is here, HSE06's electronic permittivity can be far off.", "The structure's stability wasn't tested in HSE06. In PBEsol+U a vibration at Γ is imaginary, at 46i cm⁻¹.", "The remaining notes are on the crystal's structure and ground state.", "The crystal's structure is within 0.1 Å of space group P-3m1.", "The crystal's relaxation began in space group P-3m1 with 24 atoms in the primitive cell, and didn't keep that symmetry."]}, "run_times": {"this_property": ["HSE06 single point (24 atoms, 30 k-points, spin-polarised): 9.2 min on 16 vCPUs (AMD EPYC).", "HSE06 DFPT permittivity and Born charges with their ground state (24 atoms, 30 k-points, further k-points of its own for the field's response, spin-polarised): 9.2 min on 32 vCPUs (AMD EPYC).", "Together these used 7.4 vCPU-hours."]}}